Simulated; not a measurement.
{"film": "fluorosilicate glass (SiOF) with 7% F", "guest": "Zr", "charge": "+1", "method": "Plane-wave PAW DFT in our DFT code, at Γ, in fixed periodic cells with one added atom of the guest. Many starts were proposed by a learned potential, and r²SCAN found every structure here, with a cutoff of 330 eV, coarse grids and a held total spin. Energies are single points at those structures, with a free spin and the program's search for lower electronic states, in r²SCAN, r²SCAN+rVV10 and PBEsol at 570 eV, and in HSE06 and DD-PBE0 at 510 eV. (The cutoffs are smooth, and the program's warnings quote their upper ends, 10% higher.) Another method may prefer another site, spin or path than r²SCAN's. DD-PBE0 is PBE0 with 1/ε∞ of exact exchange, here 0.48. A full shell with a wide gap was tested for a magnetic state only in r²SCAN. There is no spin–orbit coupling, and no thermal or zero-point term. A cell's highest filled and lowest empty Kohn–Sham levels are given where they lie at the guest, shifted for its images, which can put them outside the gap.", "cells": "The film is modelled by 5 periodic cells, with no surface, which were chosen from 12 for a low energy and a wide gap. Each was built from chosen groups, with no dangling bond, by Wooten, Winer and Weaire's bond switching on our own rough springs, at a chosen 2.1 g/cm³, so its chemistry is assumed, and a deposited film has more defects. The learned potential PET-MAD-S 1.6 then relaxed each, with or without a brief anneal, and kept whichever of 50 or more local disturbances lowered it, and r²SCAN+rVV10 relaxed it to zero stress. This record uses 3 of them.", "check_against_measurements": "This film and charge haven't been checked. In the method's main check, which it missed, singly charged ions' barriers in SiO₂ and As₂Se₃ were about a quarter too low. Six looser comparisons were from 56% too low to 31% too high, and four disputed or doubtful measurements were missed by factors of 2 to 9.", "known_errors": "Cells' barriers scatter by a median 21% of their mean. A missed chain leaves a barrier too high, and a missed site too low. Searched twice as hard from another seed, 11 barriers under 2.8 eV moved by a mean of 7% (37% at worst). Higher ones are usually too high: 11 moved by a mean of 12% (39% at worst), mostly downwards. The RPA, at r²SCAN's structures, differed from 113 full shells' barriers by a mean of 4%, and VASP's r²SCAN from 14 barriers by 1%. In cells four times as large, 9 barriers at charge +1 moved by a mean of 1.4%, and 3 other saddles weren't found again. Real films have rarer and deeper traps, and other defects, than a few small cells do.", "film_alone": {"atoms_in_a_cell": {"Si": 36, "F": 8, "O": 68}, "density_g_per_cm3": 2.2, "r²SCAN_permittivity_at_Γ_as_a_median_of_three_cells": {"static": 3.58, "optical": 2.07}, "gap_at_Γ_eV": {"r²SCAN": 6.57, "r²SCAN+rVV10": 6.45, "PBEsol": 5.86, "HSE06": 7.68, "DD-PBE0": 10.86}}, "definitions": "A cell's barrier is the highest top on the lowest chain of hops found that takes the guest from its lowest site to a site at least 10 Å away, and counts from the lowest site. The search, in r²SCAN, pulled the guest from the low sites in many directions, ran elastic bands between some of them, converged the saddles that mattered, and relaxed to both sides of each. The other methods were run only at the first site and r²SCAN's one or two highest tops, so they can miss their own highest. It's that atom's own barrier, with no field and no other defect. The charge is the whole cell's, and the barrier has no correction for its images. The film's strain energy is that of its atoms as they stand, with the guest taken away, over the untouched film. Its lasting change compares the last site with the first, each emptied and relaxed. Two of the film's atoms count as bonded up to 0.33 Å over their covalent radii's sum, unless both are Si, Ge, B or P and they share two or more N, O or C neighbours. A bond is listed as broken or made only if their distance also changes by over 0.5 Å, and a metal's contacts with metals, Si or Ge aren't listed.", "this_charge's_mean_energy_over_the_stablest_at_mid-gap_eV": {"r²SCAN": 0.0, "HSE06": 0.0}, "mean_barrier_eV": {"r²SCAN": 2.82, "r²SCAN+rVV10": 2.79, "PBEsol": 2.79, "HSE06": 2.84, "DD-PBE0": 2.8}, "methods_spread_percent_of_r²SCAN's": 2, "methods_agree_on_the_cells'_order": false, "rates": {"about": "log₁₀ of the rate a second of such a move, from each method's mean barrier, with an assumed prefactor of 10¹³ a second, no field, and the film and the charge unchanged. An error of 0.2 eV is 1.5 powers of ten at 400 °C.", "100 °C": {"r²SCAN": -25.1, "r²SCAN+rVV10": -24.7, "PBEsol": -24.7, "HSE06": -25.4, "DD-PBE0": -24.8, "r²SCAN's_slowest_and_fastest_cells": [-31.7, -21.3]}, "400 °C": {"r²SCAN": -8.1, "r²SCAN+rVV10": -7.9, "PBEsol": -7.9, "HSE06": -8.3, "DD-PBE0": -8.0, "r²SCAN's_slowest_and_fastest_cells": [-11.8, -6.0]}}, "by_cell": {"cell 1": {"search": "12 paths that a learned potential proposed, 382 pulls (40 of them drawing together atoms of the film that had lost a bond) and 9 bands met 252 sites and 57 converged saddles, in 17,792 force calls, of which the last 3,763 gained little or nothing.", "barrier_eV": {"r²SCAN": 2.61, "r²SCAN+rVV10": 2.6, "PBEsol": 2.2, "HSE06": 2.56, "DD-PBE0": 2.72}, "r²SCAN": {"lowest_site": {"film's_bonds_changed": {"broken": {"Si–F": 1}}, "neighbours_Å": "F 1.88, O 2.41, O 2.44, O 2.52, O 2.53, Si 2.74", "guest's_Bader_charge_e": 1.98, "cell's_moment_μB": 1.0, "guest's_Hirshfeld_moment_μB": 0.81, "highest_filled_level": {"over_the_film's_valence_edge_eV": 2.93, "share_on_the_guest": 0.74}, "lowest_empty_level": {"over_the_film's_valence_edge_eV": 4.61, "share_on_the_guest": 0.66}, "film's_strain_energy_eV": 7.84, "atoms_within_3.6_Å_of_the_guest_xyz": "F 1.70 0.28 -0.74; O -2.13 0.50 -1.02; O 0.50 -2.23 -0.85; O -1.52 -1.94 0.55; O -1.15 2.22 0.41; Si 1.06 0.21 2.52; Si -2.64 1.74 -0.02; Si -0.68 -3.17 -0.18; O 1.27 3.01 0.41; Si 2.11 -2.59 -1.17; O 2.17 1.46 2.39; Si -0.21 3.57 0.15"}, "highest_top": {"distance_from_the_lowest_site_Å": 7.1, "film's_bonds_changed_since_then": {"made": {"Si–Si": 1, "Si–F": 1}}, "neighbours_Å": "O 2.19, O 2.23, O 2.29, O 2.41, O 2.47, Si 2.53, O 2.77", "guest's_Bader_charge_e": 1.7, "cell's_moment_μB": 1.0, "guest's_Hirshfeld_moment_μB": 0.84, "highest_filled_level": {"over_the_film's_valence_edge_eV": 3.03, "share_on_the_guest": 0.74}, "lowest_empty_level": {"over_the_film's_valence_edge_eV": 4.74, "share_on_the_guest": 0.62}, "film's_strain_energy_eV": 5.44, "atoms_within_3.6_Å_of_the_guest_xyz": "O 0.29 -1.67 1.39; O 1.50 1.56 -0.54; O 1.44 -1.48 -0.97; O -0.79 0.40 2.24; O -1.22 2.09 0.50; Si 2.11 -1.27 0.59; O 0.02 1.22 -2.49; Si 2.58 1.14 0.71; Si -0.23 -1.05 2.80; Si -1.84 1.61 1.95; Si 0.99 2.40 -1.86; F 1.99 1.59 2.11; O 3.44 -0.27 0.60"}, "hops": [{"top_eV": 1.66, "neighbours_at_the_top_Å": "O 1.96, F 2.04, F 2.32, O 2.38, O 2.47, Si 2.56", "next_site_eV": 0.88, "neighbours_there_Å": "O 1.89, F 2.27, O 2.38, O 2.38, Si 2.68", "guest_moves_Å": 2.8, "film's_largest_move_Å": 1.6, "lesser_sites_passed": 1}, {"top_eV": 2.11, "neighbours_at_the_top_Å": "O 2.17, O 2.31, O 2.38, F 2.67, O 2.91", "next_site_eV": 0.77, "neighbours_there_Å": "O 1.93, O 2.45, O 2.54, O 2.54, Si 2.70", "guest_moves_Å": 2.0, "film's_largest_move_Å": 1.4, "lesser_sites_passed": 1}, {"top_eV": 1.8, "top_is": "the highest point of a pull or a band, as no saddle converged", "neighbours_at_the_top_Å": "O 1.92, O 2.24, O 2.51, Si 2.51, O 2.56", "next_site_eV": 1.59, "neighbours_there_Å": "O 1.95, O 2.29, O 2.31, O 2.54, Si 2.60, O 2.78", "guest_moves_Å": 3.7, "film's_largest_move_Å": 1.5, "lesser_sites_passed": 2}, {"top_eV": 2.61, "neighbours_at_the_top_Å": "O 2.19, O 2.23, O 2.29, O 2.41, O 2.47, Si 2.53, O 2.77", "next_site_eV": 1.18, "neighbours_there_Å": "O 1.91, O 2.37, O 2.38, O 2.41, O 2.51, Si 2.67", "guest_moves_Å": 0.9, "film's_largest_move_Å": 1.8}, {"top_eV": 2.13, "neighbours_at_the_top_Å": "O 1.92, O 2.38, O 2.48, O 2.52, Si 2.65, O 2.82, F 2.88", "next_site_eV": 1.17, "neighbours_there_Å": "O 1.93, O 2.52, F 2.53, F 2.56, Si 2.69, O 2.70", "guest_moves_Å": 3.1, "film's_largest_move_Å": 2.0, "lesser_sites_passed": 1}], "film's_bonds_changed_at_the_end": {"broken": {"Si–O": 1}, "made": {"Si–F": 1}}, "lasting_change_in_the_film_eV": 0.0}}, "cell 2": {"search": "5 paths that a learned potential proposed, 372 pulls (31 of them drawing together atoms of the film that had lost a bond) and 11 bands met 249 sites and 46 converged saddles, in 16,567 force calls, of which the last 4,097 gained little or nothing.", "barrier_eV": {"r²SCAN": 2.54, "r²SCAN+rVV10": 2.5, "PBEsol": 2.64, "HSE06": 2.5, "DD-PBE0": 2.26}, "r²SCAN": {"lowest_site": {"film's_bonds_changed": {"broken": {"Si–F": 1}}, "neighbours_Å": "F 1.89, O 2.20, O 2.31, O 2.36", "guest's_Bader_charge_e": 1.97, "cell's_moment_μB": 1.0, "guest's_Hirshfeld_moment_μB": 0.85, "highest_filled_level": {"over_the_film's_valence_edge_eV": 3.0, "share_on_the_guest": 0.75}, "lowest_empty_level": {"over_the_film's_valence_edge_eV": 4.48, "share_on_the_guest": 0.65}, "film's_strain_energy_eV": 7.65, "atoms_within_3.6_Å_of_the_guest_xyz": "F -0.36 1.84 -0.22; O 2.15 -0.02 0.45; O -0.91 -2.08 0.40; O -2.11 -0.45 -0.97; Si 1.59 0.00 2.13; Si -2.48 -1.73 -0.02; F 1.70 -2.07 -1.73; O -1.39 0.89 -3.05; Si -2.71 0.41 -2.27; Si 3.55 0.20 -0.36"}, "highest_top": {"distance_from_the_lowest_site_Å": 6.0, "film's_bonds_changed_since_then": {"made": {"Si–F": 1}}, "neighbours_Å": "O 2.35, O 2.40, F 2.40, F 2.41, O 2.49", "guest's_Bader_charge_e": 1.36, "cell's_moment_μB": 1.0, "guest's_Hirshfeld_moment_μB": 1.14, "highest_filled_level": {"over_the_film's_valence_edge_eV": 3.76, "share_on_the_guest": 0.74}, "lowest_empty_level": {"over_the_film's_valence_edge_eV": 4.77, "share_on_the_guest": 0.47}, "film's_strain_energy_eV": 2.09, "atoms_within_3.6_Å_of_the_guest_xyz": "O -1.29 -0.12 -1.95; O 0.36 1.74 -1.61; F 1.55 0.57 1.74; F 1.95 -0.84 -1.16; O -1.63 1.55 1.06; Si -1.15 1.45 -2.28; Si -1.19 -1.80 -2.26; O -0.74 0.17 3.07; Si -1.59 1.48 2.72; O -2.25 2.25 -1.41"}, "hops": [{"top_eV": 0.75, "neighbours_at_the_top_Å": "F 1.88, O 2.41, O 2.44, O 2.52, Si 2.77", "next_site_eV": 0.17, "neighbours_there_Å": "F 1.87, F 2.28, O 2.39, O 2.43, Si 2.71", "guest_moves_Å": 2.2, "film's_largest_move_Å": 1.7}, {"top_eV": 1.86, "neighbours_at_the_top_Å": "O 2.00, F 2.02, O 2.32, O 2.43, O 2.50, Si 2.58", "next_site_eV": 0.95, "neighbours_there_Å": "O 1.98, O 2.34, O 2.39, O 2.59, O 2.66, Si 2.71, F 2.72", "guest_moves_Å": 2.9, "film's_largest_move_Å": 1.2, "lesser_sites_passed": 2}, {"top_eV": 1.32, "neighbours_at_the_top_Å": "O 1.93, O 2.31, F 2.52, O 2.64, Si 2.74, O 2.86", "next_site_eV": 0.79, "neighbours_there_Å": "O 1.93, O 2.30, F 2.41, O 2.50, Si 2.57", "guest_moves_Å": 1.4, "film's_largest_move_Å": 0.9}, {"top_eV": 1.77, "neighbours_at_the_top_Å": "O 1.92, O 2.08, F 2.19, Si 2.55", "next_site_eV": 1.55, "neighbours_there_Å": "O 1.89, F 2.19, O 2.28, Si 2.50", "guest_moves_Å": 2.0, "film's_largest_move_Å": 2.3, "lesser_sites_passed": 3}, {"top_eV": 2.54, "neighbours_at_the_top_Å": "O 2.35, O 2.40, F 2.40, F 2.41, O 2.49", "next_site_eV": 1.51, "neighbours_there_Å": "F 2.41, F 2.47, O 2.48, O 2.52, O 2.52, O 2.56", "guest_moves_Å": 1.7, "film's_largest_move_Å": 1.4, "lesser_sites_passed": 1}, {"top_eV": 2.17, "neighbours_at_the_top_Å": "F 2.13, O 2.28, O 2.36, O 2.81, O 2.89", "next_site_eV": 1.64, "neighbours_there_Å": "O 2.33, O 2.39, O 2.58, O 2.62", "guest_moves_Å": 4.9, "film's_largest_move_Å": 0.8, "lesser_sites_passed": 5}], "film's_bonds_changed_at_the_end": {"made": {"Si–F": 1}}, "lasting_change_in_the_film_eV": 0.0}}, "cell 3": {"search": "5 paths that a learned potential proposed, 1082 pulls (179 of them drawing together atoms of the film that had lost a bond) and 27 bands met 609 sites and 76 converged saddles, in 49,792 force calls, of which the last 8,044 gained little or nothing. It had gone on from a lower site that was found after it first ended.", "barrier_eV": {"r²SCAN": 3.31, "r²SCAN+rVV10": 3.28, "PBEsol": 3.53, "HSE06": 3.47, "DD-PBE0": 3.43}, "r²SCAN": {"lowest_site": {"film's_bonds_changed": {"broken": {"Si–O": 2}, "made": {"Si–Si": 1}}, "neighbours_Å": "O 1.93, O 1.95, O 2.23, O 2.43", "cell's_moment_μB": 1.0, "guest's_Hirshfeld_moment_μB": 0.84, "highest_filled_level": {"over_the_film's_valence_edge_eV": 2.49, "share_on_the_guest": 0.75}, "lowest_empty_level": {"over_the_film's_valence_edge_eV": 4.28, "share_on_the_guest": 0.73}, "film's_strain_energy_eV": 9.31, "atoms_within_3.6_Å_of_the_guest_xyz": "O 0.84 0.45 -1.68; O -0.66 1.56 0.96; O 0.78 -0.88 1.89; O 1.21 -2.10 -0.14; Si 1.65 -2.25 1.45; Si 2.35 0.78 -2.19; O -2.87 1.00 -1.43; Si -0.39 3.11 1.33; Si 0.51 -0.26 3.41; O 3.28 0.86 -0.87"}, "highest_top": {"distance_from_the_lowest_site_Å": 7.7, "film's_bonds_changed_since_then": {"broken": {"Si–Si": 1, "Si–F": 1}, "made": {"Si–O": 2}}, "neighbours_Å": "F 1.90, F 2.30, O 2.33, O 2.42, O 2.97", "guest's_Bader_charge_e": 1.62, "cell's_moment_μB": 1.0, "guest's_Hirshfeld_moment_μB": 1.63, "highest_filled_level": {"over_the_film's_valence_edge_eV": 3.24, "share_on_the_guest": 0.77}, "film's_strain_energy_eV": 7.4, "atoms_within_3.6_Å_of_the_guest_xyz": "F 0.84 1.71 -0.05; F 1.61 -1.13 -1.20; O -1.61 1.40 0.95; O 0.91 -2.07 0.87; O -1.54 -2.19 1.30; Si 1.93 -2.47 -0.33; Si -0.15 -2.47 2.07; O 0.06 1.25 2.99; F -2.38 1.89 -1.42; Si -1.45 1.65 2.59; Si -2.18 2.61 -0.04; O 0.10 -1.43 3.28"}, "hops": [{"top_eV": 3.13, "neighbours_at_the_top_Å": "O 1.89, F 2.25, O 2.29, O 2.32, O 2.54, O 2.78", "next_site_eV": 0.49, "neighbours_there_Å": "F 1.91, O 1.93, O 2.30, F 2.33, O 2.38, O 2.47", "guest_moves_Å": 2.6, "film's_largest_move_Å": 5.3, "lesser_sites_passed": 4}, {"top_eV": 1.49, "top_is": "the highest point of a pull or a band, as no saddle converged", "neighbours_at_the_top_Å": "O 1.96, F 1.96, O 2.34, F 2.34, O 2.35, Si 2.73, O 2.84", "next_site_eV": 0.55, "neighbours_there_Å": "F 1.89, O 1.94, O 2.29, F 2.35, O 2.40, O 2.54", "guest_moves_Å": 0.2, "film's_largest_move_Å": 1.9, "lesser_sites_passed": 1}, {"top_eV": 2.33, "neighbours_at_the_top_Å": "F 1.89, O 2.25, F 2.27, Si 2.64, O 2.93", "next_site_eV": 1.07, "neighbours_there_Å": "F 1.87, F 2.25, O 2.30, O 2.61, Si 2.71", "guest_moves_Å": 2.9, "film's_largest_move_Å": 3.2, "lesser_sites_passed": 3}, {"top_eV": 2.67, "top_is": "the highest point of a pull or a band, as no saddle converged", "neighbours_at_the_top_Å": "F 1.89, O 2.02, F 2.25, O 2.33, O 2.45", "next_site_eV": 0.77, "neighbours_there_Å": "F 1.88, O 2.00, F 2.22, O 2.38, Si 2.65", "guest_moves_Å": 0.9, "film's_largest_move_Å": 2.1, "lesser_sites_passed": 1}, {"top_eV": 2.56, "top_is": "the highest point of a pull or a band, as no saddle converged", "neighbours_at_the_top_Å": "F 1.86, F 2.21, O 2.21, Si 2.58, O 2.65", "next_site_eV": 1.32, "neighbours_there_Å": "F 1.87, F 2.29, O 2.33, O 2.47, Si 2.82", "guest_moves_Å": 2.5, "film's_largest_move_Å": 1.9, "lesser_sites_passed": 2}, {"top_eV": 3.31, "neighbours_at_the_top_Å": "F 1.90, F 2.30, O 2.33, O 2.42, O 2.97", "next_site_eV": 2.73, "neighbours_there_Å": "F 1.93, O 2.29, O 2.40, O 2.42, F 2.51", "guest_moves_Å": 6.9, "film's_largest_move_Å": 6.8, "lesser_sites_passed": 6}], "film's_bonds_changed_at_the_end": {"broken": {"Si–Si": 1, "Si–F": 1}, "made": {"Si–O": 2}}, "lasting_change_in_the_film_eV": 1.38}}}, "doubts": ["Some of these results are doubtful; see the notes after them."], "notes_on_the_results": {"doubts": ["At the highest top in cell 2, the state in PBEsol, HSE06 and DD-PBE0 has a moment of about 3 μB, but the structure was found with 1.", "At the highest top in cell 2, the program questions the state or energy in PBEsol, HSE06 and DD-PBE0 (changed_orbitals).", "At the highest top in cell 3, in r²SCAN, r²SCAN+rVV10, HSE06 and DD-PBE0, much of the spin lies in the film, away from the guest.", "In cell 3 the guest leaves the film damaged, so a lower way probably exists, which may be a collective one."]}, "run_times": ["further relaxations at one charge, in r²SCAN at the searches' cutoff, in our DFT code, 3 runs (113 atoms): 139 to 192 s each on one H100.", "a stretch of the search for hops, in r²SCAN at the searches' cutoff, in our DFT code, 9 runs (113 atoms): 811 to 4,258 s each on one H100.", "searches for saddles and their ends with a learned potential, and not DFT, 8 runs (113 atoms): 373 to 620 s each on one shared H100.", "saddles from proposed paths, in r²SCAN at the searches' cutoff, in our DFT code, 3 runs (113 atoms): 248 to 567 s each on one H100.", "single points in r²SCAN, with the search for lower states, in our DFT code, 11 runs (112 to 113 atoms): 127 to 2,946 s each on 8 vCPUs (AMD EPYC 9755).", "single points in r²SCAN, then r²SCAN+rVV10, then PBEsol, with the search for lower states, in our DFT code, 7 runs (113 atoms): 220 to 572 s each on 8 vCPUs (AMD EPYC 9755).", "single points in HSE06, then DD-PBE0, with the search for lower states, in our DFT code, 7 runs (113 atoms): 30 to 92 s each on one H100.", "relaxations of the film with the guest taken out, in r²SCAN at the searches' cutoff, in our DFT code, 4 runs (112 atoms): 297 to 793 s each on 4 vCPUs (AMD EPYC 9755).", "bands that could complete a lower chain, in r²SCAN at the searches' cutoff, in our DFT code (113 atoms): 26 s on one H100."]}